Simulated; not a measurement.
{"formula": "C13H18N2O2S", "space_group": "P-1", "property": "band gap", "method": {"name": "HSE06, without phonons or spin–orbit coupling, but for the values that name the coupling", "program": "dft", "known_error": "In our tests on crystals of molecules or rare-gas atoms, HSE06's gap was 2 to 4.6 eV narrower than our G₀W₀'s and 3.8 narrower than one measured band gap, though 0.3 above one edge of absorption."}, "notes": ["Coordinates of k are in the reciprocal axes of the conventional cell."], "structure": {"cell": {"a": 6.037, "b": 9.838, "c": 10.847, "alpha": 76.83, "beta": 81.11, "gamma": 86.76}, "sites": [["C", "2i", 0.0363, 0.0762, 0.2135], ["C", "2i", 0.0997, 0.7905, 0.8008], ["C", "2i", 0.1012, 0.2879, 0.9736], ["C", "2i", 0.1247, 0.7249, 0.9404], ["C", "2i", 0.2177, 0.1454, 0.9812], ["C", "2i", 0.2463, 0.0748, 0.1191], ["C", "2i", 0.2552, 0.4092, 0.6028], ["C", "2i", 0.3547, 0.4895, 0.6679], ["C", "2i", 0.356, 0.2824, 0.587], ["C", "2i", 0.3506, 0.684, 0.2986], ["C", "2i", 0.3491, 0.4732, 0.2043], ["C", "2i", 0.4458, 0.7646, 0.3651], ["C", "2i", 0.4493, 0.5568, 0.2804], ["H", "2i", 0.0106, 0.7184, 0.7632], ["H", "2i", 0.0808, 0.3351, 0.8745], ["H", "2i", 0.1026, 0.4447, 0.5635], ["H", "2i", 0.1188, 0.08, 0.9419], ["H", "2i", 0.2074, 0.6224, 0.9448], ["H", "2i", 0.2074, 0.3578, 0.0037], ["H", "2i", 0.167, 0.487, 0.2144], ["H", "2i", 0.235, 0.7886, 0.9749], ["H", "2i", 0.1953, 0.721, 0.2621], ["H", "2i", 0.2643, 0.8038, 0.7424], ["H", "2i", 0.2999, 0.9586, 0.6046], ["H", "2i", 0.2798, 0.5901, 0.677], ["H", "2i", 0.3099, 0.9675, 0.1275], ["H", "2i", 0.3813, 0.1559, 0.9211], ["H", "2i", 0.3721, 0.132, 0.1496], ["H", "2i", 0.3633, 0.8617, 0.3797], ["H", "2i", 0.4138, 0.508, 0.1025], ["H", "2i", 0.3902, 0.3622, 0.2331], ["O", "2i", 0.0384, 0.2521, 0.4608], ["O", "2i", 0.4119, 0.1421, 0.4065], ["N", "2i", -0.0018, 0.0335, 0.6964], ["N", "2i", 0.1709, 0.0307, 0.5982], ["S", "2i", 0.2378, 0.1809, 0.501]], "relaxed_in": "r²SCAN+rVV10", "starting_structure": "a measured one from the Crystallography Open Database"}, "values": {"band_gap_eV": 4.63, "gap_type": "direct", "valence_top_at": "zone-boundary point k = (0.5, 0, 0)", "conduction_bottom_at": "zone-boundary point k = (0.5, 0, 0)", "least_direct_gap_eV": 4.63, "band_gap_with_spin_orbit_eV": 4.63}, "ground_state": {"method": "r²SCAN+rVV10", "program": "dft", "energy_above_hull_meV_per_atom": 195, "band_gap_eV": 3.74, "magnetic_order": "none"}, "notes_on_the_results": {"notes": ["Spin–orbit coupling doesn't change the gap in r²SCAN on this structure, and so is taken not to change HSE06's.", "The remaining notes are on the crystal's structure and ground state.", "Its volume ends 6% smaller than in the measured structure from which it began. The calculation leaves out thermal and zero-point expansion."]}, "run_times": {"this_property": ["HSE06 single point with band energies (72 atoms, 12 k-points, bands at 6 k-points): 40 s on 32 vCPUs (Intel Xeon).", "r²SCAN single point, 2 runs (72 atoms): 12 s (16 k-points) and 16 s (72 k-points) on 16 vCPUs.", "r²SCAN single point with band energies, 2 runs (72 atoms, 16 k-points): 10 s (bands at 38 k-points) and 48 s (bands at 78 k-points) on 16 vCPUs.", "r²SCAN+SOC single point with band energies (72 atoms, 16 k-points, with a search for the band edges over many further k-points): 18 s on 16 vCPUs (AMD EPYC).", "Together these used 49 vCPU-minutes.", "Of these, the runs added for a study of the band edges with spin–orbit coupling (methods run: r²SCAN, r²SCAN+SOC) used 28 vCPU-minutes.", "A calculation may also rest on runs that weren't added for it."]}}